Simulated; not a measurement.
{"formula": "KSrUCl6", "space_group": "P-31c", "property": "magnetic ground state among collinear orders", "method": {"name": "r²SCAN+U (U = 1 eV on uranium)", "program": "dft", "known_error": "On oxides and halides of Ce and uranium we have tested it on only two measured magnets, which are too few to give its error."}, "notes": ["The moments are spins alone, and a site's is that within a sphere whose radius is about 0.4 of its atom's shortest bond.", "The values with spin–orbit coupling rest on a further run, with no atom moved and the spins started along c. All the others leave it out. A small change in an actinide's spin doesn't show that the coupling matters little.", "The moments on uranium are the spins alone, without the orbital moment, which opposes the spin and is usually as large or larger. The real moments on uranium, and their order, may be quite different, or they may vanish.", "This is the lowest state found from seven collinear starts.", "In our tests on UO₂, CeO₂ and CeF₃, the gap in r²SCAN+U was about 1 to 3 eV too narrow (against the measured gaps in Chen and Kaltsoyannis, J. Phys. Chem. C 126, 11426, 2022; Lukens et al., Chemical Science, 2023; and Itoh et al., Journal of Luminescence, 2009).", "With spin–orbit coupling a gap in r²SCAN+U is usually too narrow, so it needn't be nearer the real one than the gap without."], "caution": "Some of these results are doubtful; see the notes after them.", "structure": {"cell": {"a": 7.466, "c": 12.885}, "sites": [["K", "2b", 0, 0, 0], ["Sr", "2c", "1/3", "2/3", 0.25], ["U", "2d", "2/3", "1/3", 0.25], ["Cl", "12i", 0.0121, 0.3664, 0.6317]], "relaxed_in": "r²SCAN+U (U = 1 eV on uranium)", "starting_structure": "a calculated one from the Alexandria database"}, "values": {"magnetic_order": "ferromagnetic", "kind_of_order_is_decided_in_this_method": false, "net_moment_μB_per_formula_unit": 3.0, "magnetisation_T": 0.11, "site_moments_μB": {"U": 2.72}, "with_spin_orbit": {"sizes_of_spin_moments_μB": {"U": 2.62}, "net_spin_moment_μB_per_formula_unit": 2.9}, "without_it_on_the_same_k_points": {"sizes_of_spin_moments_μB": {"U": 2.72}, "net_spin_moment_μB_per_formula_unit": 3.0}}, "ground_state": {"method": "r²SCAN+U", "program": "dft", "energy_above_hull_meV_per_atom": 55}, "notes_on_the_results": {"notes": ["The magnetic order is undecided, since the lowest states are too close to rank with confidence. One of them has opposed spins and no net moment, and the values are for another. The spins lie 7.5 Å or more apart and hardly couple, so they would be paramagnetic at all but the lowest temperatures.", "The electrons with a U may settle in several states, and this is the lowest that a search found in this cell. A run that starts from free atoms' orbitals, with high parallel spins, ends instead in a metal. That lies 86 meV per atom above the lowest state that a search of the orbitals finds, with both on a starting guess that a learned potential had relaxed and DFT hadn't."]}}